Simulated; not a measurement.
{"formula": "MnCrSe4", "space_group": "P2/m", "property": "magnetocrystalline anisotropy and orbital moments", "method": {"name": "r²SCAN with spin–orbit coupling, in the projected form, by second variation, summed by tetrahedra, without the spins' canting", "program": "dft", "known_error": "On 20 ferromagnetic metals in our tests, given their measured structures and orders, it had the measured easy direction for 16 and the anisotropy constant within a factor of two for 10, but another order can reverse its sign. r²SCAN has no unique form for spins that can tilt. On 60 random magnets with small cells, in the DFT code but with smearing, older PAW data and coarser k-meshes, the spin–orbit part in its multicollinear form, which we trust less, differed from the projected form's by a median of 21%, and had the other sign for 6."}, "notes": ["These values belong to the calculated collinear order, which may well not be the real one, and another order would have others.", "The anisotropy is for 0 K, and includes the dipolar energy. We haven't tested the orbital moments against measurements.", "An element's sites are numbered as they come in the structure.", "The remaining notes are on the crystal's structure and ground state.", "Without a U, r²SCAN+rVV10 can turn an insulating sulfide or selenide with moments into a metal, as r²SCAN did GaV₄S₈ in our tests, though most such metals had no gap in HSE06 either.", "r²SCAN+rVV10 can give a metal moments that are too large, or that the real one lacks, and can choose the wrong order."], "caution": "Some of these results are doubtful; see the notes after them.", "structure": {"cell": {"a": 5.651, "b": 3.551, "c": 6.134, "beta": 90.24}, "sites": [["Mn", "1a", 0, 0, 0], ["Cr", "1f", 0, 0.5, 0.5], ["Se", "2m", 0.2512, 0, 0.3331], ["Se", "2n", 0.247, 0.5, 0.8366]], "relaxed_in": "r²SCAN+rVV10", "starting_structure": "a calculated one from the Alexandria database"}, "values": {"anisotropy_constant_MJ_per_m3": 0.2, "anisotropy_energy_meV_per_magnetic_atom": 0.076, "easy_axis": "b", "hard_axis": "[1 0 0.01]", "direction_is_clear_of_the_k_point_error": false, "spin_magnetisation_T": 0.5, "orbital_moments_μB": {"spins along b": {"Mn": 0.03, "Cr": -0.011, "Se1": 0.013, "Se2": 0.01}, "spins along [−0.01 0 1]": {"Mn": 0.026, "Cr": -0.004, "Se1": 0.009, "Se2": 0.012}}}, "ground_state": {"method": "r²SCAN+rVV10", "program": "dft", "energy_above_hull_meV_per_atom": 1, "magnetic_order": "ferromagnetic"}, "notes_on_the_results": {"notes": ["Spin–orbit coupling is added to the collinear state by second variation. In r²SCAN the spin moments within atomic spheres are Mn 3.26, Cr 2.71, Se1 −0.20, Se2 −0.19 μB. The magnetic atoms are taken to be those of Mn and Cr.", "The easiest direction comes out as b. Spins along [−0.01 0 1] cost 0.076 meV per magnetic atom more, and along [1 0 0.01], the hardest, 0.353. The barrier between the first two is K = 0.197 MJ/m³, to within about 0.221 from the k-points and how they are summed. K is too near its error, so which direction is easier isn't settled.", "In meV per magnetic atom, the energy along [−0.01 0 1] less that along b is made of +0.083 from spin–orbit coupling in second variation with smearing, −0.008 from removing the smearing and +0.000 from the dipolar fields between the atoms (without a sample's shape). Half the change in each element's spin–orbit energy is Mn −0.012, Cr +0.020, Se +0.076. That splits what two elements cause together equally between them, and would add up to the first part if second order were exact.", "Orbital moments are means over a site's atoms, projected on orthogonalised (Löwdin) atomic orbitals, in second variation, and positive where parallel to the atom's spin.", "The anisotropy field 2|K|/M would be 0.98 T and the hardness 0.99, but no field, magnetic hardness or energy product is given as a value, since K's sign isn't settled.", "The dipolar part is summed over the spin density of the run without spin–orbit coupling. It leaves out each atom's field on itself, taking an atom to be all the points that lie nearest to it.", "In its projected form, r²SCAN sees the spin density only along the direction that is being tested, so a tilt of the spins away from that direction has no exchange field. Symmetry lets the spins cant when they lie along some of these directions. The projected form leaves out the energy of that canting, which can exceed the whole anisotropy, and reverse its sign.", "The finest k-mesh has 10,206 points. The directions' energies are summed on it by tetrahedra, which have no smearing but converge more slowly with the k-mesh. The density, the spin and orbital moments and the elements' shares have a Gaussian smearing of 0.1 eV. The PAW data and the cutoff, of 528 eV, are the defaults of the DFT code."]}, "run_times": {"this_property": ["r²SCAN single point (6 atoms, 378 k-points, spin-polarised): 32 s on 4 vCPUs (Intel Xeon).", "NumPy and SciPy, dipolar sum over the spin density: 4 s on 4 vCPUs (Intel Xeon).", "r²SCAN single point with force-theorem magnetic anisotropy, continued from the converged state, 2 runs (6 atoms, 378 k-points, spin-polarised): 4.1 min (3,024-point k-mesh for the non-self-consistent bands) and 11 min (10,206-point k-mesh for the non-self-consistent bands) on 4 vCPUs (Intel Xeon).", "Together these used 64 vCPU-minutes."]}}